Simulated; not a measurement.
{"formula": "Sr2Ag3Ga", "space_group": "Fmmm", "property": "electric field gradients and quadrupole couplings", "method": {"name": "r²SCAN", "program": "dft", "known_error": "In our tests on 74 crystals, 83 quadrupole couplings of various elements lay typically 10% from the measured ones, and within 25% four times in five, though small ones can be far off."}, "notes": ["The gradients are for atoms at rest. Vzz is the tensor's principal value of largest size. A coupling is the size of eQVzz/h, for the isotope's tabulated quadrupole moment Q (Stone, IAEA, INDC(NDS)-0833, 2021). A site's number counts its element's sites in the structure's order."], "caution": "Some of these results are doubtful; see the notes after them.", "values": {"sites": {"Sr1": {"Vzz_1e21_V_per_m2": 1.52, "asymmetry": 0.92, "isotope": "87Sr", "quadrupole_coupling_size_MHz": 11.2, "highest_NQR_line_MHz": 1.74}, "Sr2": {"Vzz_1e21_V_per_m2": -2.8, "asymmetry": 0.88, "isotope": "87Sr", "quadrupole_coupling_size_MHz": 20.7, "highest_NQR_line_MHz": 3.22}, "Ag1": {"Vzz_1e21_V_per_m2": 8.23, "asymmetry": 0.71}, "Ag2": {"Vzz_1e21_V_per_m2": 10.3, "asymmetry": 0.5}, "Ga": {"Vzz_1e21_V_per_m2": 6.68, "asymmetry": 0.02, "Vzz_axis": "along a", "isotope": "69Ga", "quadrupole_coupling_size_MHz": 27.6, "highest_NQR_line_MHz": 13.8}}}, "structure": {"cell": {"a": 8.44, "b": 9.299, "c": 16.215}, "sites": [["Sr", "8f", 0.25, 0.25, 0.25], ["Sr", "8g", 0.2458, 0, 0], ["Ag", "8i", 0, 0, 0.1712], ["Ag", "16m", 0, 0.242, 0.4146], ["Ga", "8i", 0, 0, 0.3329]], "relaxed_in": "r²SCAN", "starting_structure": "a calculated one from the Alexandria database"}, "ground_state": {"method": "r²SCAN", "program": "dft", "energy_above_hull_meV_per_atom": 60, "magnetic_order": "none"}, "notes_on_the_results": {"notes": ["By Löwdin's projections, Ga's p orbital along the axis of Vzz holds 0.81 electrons, and the two across it 0.89 each on average. These counts move charge from anions to cations, so they compare only between sites with like neighbours, and to about 0.03 electron. In our tests an imbalance of under 0.2 electron followed the gradient poorly.", "At Sr1, Sr2, Ag1 and Ag2, a coarser mesh of k-points may change the gradient by up to a quarter, or by 0.04 × 10²¹ V/m² where it is small.", "Where the asymmetry is near 1, Vzz's sign and axis say little.", "The remaining notes are on the crystal's structure and ground state.", "Another structure of this formula, one from Alexandria in space group Pmm2, lies 10 meV per atom below the crystal."]}, "run_times": {"this_property": ["r²SCAN single point with electric field gradients, 2 runs (12 atoms): 16 s (288 k-points) and 23 s (600 k-points) on 16 vCPUs (Intel Xeon).", "r²SCAN single point (12 atoms, 288 k-points): 25 s on 16 vCPUs (Intel Xeon).", "Together these used 17 vCPU-minutes."]}}